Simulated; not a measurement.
{"formula": "Sr3Lu4O9", "space_group": "R3", "property": "band gap under pressure", "method": {"name": "r²SCAN, from cells of slightly less and more volume with the shape and atoms relaxed, at 0 K", "program": "dft", "known_error": "In our tests of r²SCAN on nine mostly stiff crystals without moments, the gap's dE/d ln V was on average 1.0 eV from the measured one and its dE/dP 7 meV per GPa, though a soft crystal's error per GPa can be many times that."}, "notes": ["The remaining notes are on the crystal's structure and ground state.", "The gap in r²SCAN is typically 20 to 30% too narrow, by our tests."], "values": {"gap_slope_with_pressure_meV_per_GPa": 17.9, "gap_slope_with_log_volume_eV": -2.28, "least_direct_gap_slope_with_log_volume_eV": -2.28, "hydrostatic_bulk_modulus_GPa": 127}, "structure": {"cell": {"a": 5.862, "c": 24.71}, "sites": [["Sr", "3a", 0, 0, 0], ["Sr", "3a", 0, 0, 0.1704], ["Sr", "3a", 0, 0, 0.568], ["Lu", "3a", 0, 0, 0.3047], ["Lu", "3a", 0, 0, 0.4296], ["Lu", "3a", 0, 0, 0.743], ["Lu", "3a", 0, 0, 0.8685], ["O", "9b", 0.0218, 0.6133, 0.0351], ["O", "9b", 0.0821, 0.3449, 0.4775], ["O", "9b", 0.0875, 0.7491, 0.9188]], "relaxed_in": "r²SCAN", "starting_structure": "a guess, made by putting other elements into another crystal's structure, and relaxing or resizing it with learned potentials"}, "ground_state": {"method": "r²SCAN", "program": "dft", "energy_above_hull_meV_per_atom": 53, "band_gap_eV": 3.81, "magnetic_order": "none"}, "notes_on_the_results": {"notes": ["With 2% less and more volume (steps of 0.02 in ln V), and the shape and atoms relaxed, the pressure changes by +2.65 and −2.44 GPa, which is a bulk modulus of 127 GPa. Each 1% of volume changes a by 0.32% and c by 0.35%.", "The r²SCAN gap changes by +43 meV when squeezed and by −48 meV when stretched, so dE/d ln V is −2.28 eV and dE/dP is 17.9 meV per GPa.", "The gap stays direct, so the least direct gap has nearly the same slope."]}, "run_times": {"this_property": ["r²SCAN relaxation in a fixed cell, 5 runs (16 atoms, 196 k-points): from 13 s (1 step) to 29 s (5 steps) on 16 vCPUs (AMD EPYC), summing to 1.8 min.", "r²SCAN single point with band energies, 3 runs (16 atoms, 49 k-points, bands at 35 k-points): 25 to 26 s each on 4 vCPUs (AMD EPYC), summing to 76 s.", "Together these used 33 vCPU-minutes."]}}